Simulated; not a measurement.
{"formula": "AgZn2Cl5", "space_group": "Cmcm", "property": "spin–orbit splittings at the band edges", "method": {"name": "r²SCAN with spin–orbit coupling", "program": "dft", "known_error": "In our tests on 11 semiconductors with no atom heavier than tellurium, r²SCAN's split-off energies were typically 5% under the measured ones (in Carrier and Wei, arXiv:cond-mat/0403409), while its gaps are usually too narrow, and its spin splittings have had only one test against measurement (Sakano et al., arXiv:1205.3005)."}, "notes": ["The bands, and so the gap, were made self-consistent with spin–orbit coupling, with no atom moved.", "The crystal has an inversion, which with time reversal keeps every level twofold, so no band's spins are split.", "Coordinates of k are in the reciprocal axes of the conventional cell.", "The remaining notes are on the crystal's structure and ground state.", "r²SCAN+rVV10 puts Cu's and Ag's filled d levels too high, so such a compound's gap is typically 1 to 2 eV too narrow, and can close."], "structure": {"cell": {"a": 3.645, "b": 12.91, "c": 17.449}, "sites": [["Ag", "4c", 0, -0.0066, 0.25], ["Zn", "8f", 0, 0.2511, 0.1258], ["Cl", "4c", 0, 0.3291, 0.25], ["Cl", "8f", 0, 0.0815, 0.1242], ["Cl", "8f", 0, 0.1726, 0.5724]], "relaxed_in": "r²SCAN+rVV10", "starting_structure": "a calculated one from the Alexandria database"}, "values": {"r²SCAN_gap_without_the_coupling_eV": 3.54, "r²SCAN_gap_with_the_coupling_eV": 3.5, "valence_top_at": "near k = (0.4, 0.02, 0)", "conduction_bottom_at": "Γ", "valence_spin_splitting_meV": 0, "valence_spin_splitting_coefficient_α_eV_Å": 0, "conduction_spin_splitting_meV": 0, "conduction_spin_splitting_coefficient_α_eV_Å": 0}, "ground_state": {"method": "r²SCAN+rVV10", "program": "dft", "energy_above_hull_meV_per_atom": 70, "magnetic_order": "none"}, "notes_on_the_results": {"notes": ["Without the coupling, neither edge is a threefold level that lies clear of the other bands, so no split-off energy is given."]}, "run_times": {"this_property": ["r²SCAN single point, 2 runs (16 atoms): 17 s (40 k-points) and 29 s (120 k-points) on 4 vCPUs (Intel Xeon).", "r²SCAN single point with band energies (16 atoms, 40 k-points, bands at 44 k-points): 10 s on 16 vCPUs (Intel Xeon).", "r²SCAN single point with band energies (16 atoms, 40 k-points, bands at 24 k-points): 29 s on 4 vCPUs (Intel Xeon).", "r²SCAN+SOC single point with band energies (16 atoms, 40 k-points, with a search for the band edges over many further k-points): 38 s on 16 vCPUs (Intel Xeon).", "Together these used 18 vCPU-minutes."]}}